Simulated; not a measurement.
{"formula": "Ag4AuSn", "space_group": "Amm2", "property": "relaxed structure and formation energy", "method": {"name": "r²SCAN", "program": "dft", "known_error": "On alloys and other crystals with few anions or none in our tests, it missed measured formation enthalpies by 0.05 eV per atom and volumes by 1.5% on average. Its competing phases and elements may have used any of our builds. Put on one zero, their energies agreed within 0.13 meV per atom in nine of ten, but about one magnetic run in fifty ended in another state."}, "notes": ["A learned potential took the relaxation's first steps, and DFT finished it. No distortion of lower symmetry was looked for, except any that an order of spins or orbitals brings, so the crystal may be unstable against one.", "The values with spin–orbit coupling rest on a further run, with no atom moved. All the others leave it out.", "The hull is built from a list of measured and predicted phases of these elements, in the same method. Most of those were relaxed by a learned potential and then loosely by DFT, which in a few left the potential's cell as it was.", "In our tests the cohesive energies of 22 transition metals missed by 0.4 eV per atom on average, and a compound carries its elements' errors in proportion.", "The states at the Fermi level are averaged over about 0.1 eV.", "A label such as Ag1 counts that element's sites, in the structure's order.", "The formation energy is relative to fcc Ag, fcc Au and grey Sn.", "Our list of phases has no other structure of this formula, so none was compared.", "r²SCAN puts grey tin, the reference for Sn, about 0.1 eV per atom too far below white tin, the metal (against the real difference in Mehl et al., arXiv:2010.07168). So a metal's formation energy can be about 0.1 eV too high for each Sn atom, as our fit to measured intermetallics also finds, with a wide scatter. That changes its energy above the hull only where elemental Sn is a competing phase."], "structure": {"cell": {"a": 4.753, "b": 3.078, "c": 15.166}, "sites": [["Ag", "2a", 0, 0, 0], ["Ag", "2a", 0, 0, 0.3266], ["Ag", "2b", 0.5, 0, 0.1153], ["Ag", "2b", 0.5, 0, 0.7746], ["Au", "2a", 0, 0, 0.665], ["Sn", "2b", 0.5, 0, 0.4439]], "relaxed_in": "r²SCAN", "before_relaxation": {"source": "a calculated one from the Alexandria database", "space_group": "Amm2", "cell": {"a": 4.818, "b": 3.118, "c": 15.201}, "sites": [["Ag", "2a", 0, 0, 0], ["Ag", "2a", 0, 0, 0.3282], ["Ag", "2b", 0.5, 0, 0.1158], ["Ag", "2b", 0.5, 0, 0.7766], ["Au", "2a", 0, 0, 0.6654], ["Sn", "2b", 0.5, 0, 0.4452]]}}, "values": {"formation_energy_eV_per_atom": 0.019, "energy_above_hull_meV_per_atom": 66, "cohesive_energy_eV_per_atom": 3.01, "band_gap_eV": 0.0, "states_at_fermi_level_per_eV_per_atom": 0.25, "unenhanced_sommerfeld_coefficient_mJ_per_K2_per_mol_of_atoms": 0.59, "density_g_per_cm3": 11.19, "volume_Å3_per_atom": 18.49, "magnetic_order": "none", "formation_energy_with_spin_orbit_eV_per_atom": 0.022, "band_gap_with_spin_orbit_eV": 0.0, "states_at_fermi_level_with_spin_orbit_per_eV_per_atom": 0.25, "dimensions_of_bonding": 3, "is_polar": true, "nearest_neighbours_Å": {"Ag–Ag": 2.86, "Ag–Au": 2.89, "Ag–Sn": 2.96}, "neighbours": {"Ag1": "2 Au at 2.94 Å, 6 Ag (2 at 2.95, 2 at 3.05 and 2 at 3.08 Å) and 4 Sn at 2.96 Å [anticuboctahedron]", "Ag2": "2 Au at 2.89 Å, 8 Ag (4 at 2.94, 2 at 3.05 and 2 at 3.08 Å) and 2 Sn at 2.97 Å [anticuboctahedron]", "Ag3": "6 Ag (2 at 2.86, 2 at 2.95 and 2 at 3.08 Å), 4 Au at 2.93 Å and 2 Sn at 3.02 Å [anticuboctahedron]", "Ag4": "8 Ag (2 at 2.86, 4 at 2.94 and 2 at 3.08 Å), 2 Au at 2.90 Å and 2 Sn at 2.99 Å [anticuboctahedron]", "Au": "10 Ag at 2.89 to 2.94 Å and 2 Au at 3.08 Å [anticuboctahedron]", "Sn": "10 Ag at 2.96 to 3.02 Å and 2 Sn at 3.08 Å [anticuboctahedron]"}, "lowest_mixture_of_other_formulas": [{"formula": "Ag8Au", "space_group": "I4/mmm", "share_of_atoms": 0.5, "formation_energy_eV_per_atom": -0.03, "structure_is_from": "Alexandria"}, {"formula": "Au2Sn3", "space_group": "Pnma", "share_of_atoms": 0.278, "formation_energy_eV_per_atom": -0.115, "structure_is_from": "our own calculations"}, {"formula": "Ag", "share_of_atoms": 0.222}], "energy_above_that_mixture_meV_per_atom": 66}, "notes_on_the_results": {"notes": ["No lower state came from starting with parallel spins."]}, "run_times": {"relaxation_and_ground_state": ["The learned potential PET-MAD, first guess at the structure, which DFT may not use (6 atoms): 17 s on 4 vCPUs (AMD EPYC).", "r²SCAN single point, 5 runs (6 atoms): from 11 s (135 k-points, spin-polarised) to 24 s (972 k-points) on 4 vCPUs (AMD EPYC), summing to 78 s.", "r²SCAN relaxation (6 atoms, 360 k-points, 5 steps): 22 s on 4 vCPUs (AMD EPYC).", "r²SCAN relaxation (6 atoms, 972 k-points, 4 steps): 15 s on 16 vCPUs (AMD EPYC).", "r²SCAN single point with band energies (6 atoms, 400 k-points, bands at 319 k-points): 14 s on 16 vCPUs (AMD EPYC).", "r²SCAN single point with density of states (6 atoms, 200 k-points, 1,600-point k-mesh for the density of states): 32 s on 4 vCPUs (AMD EPYC).", "r²SCAN+SOC single point with density of states (6 atoms, 200 k-points, 1,600-point k-mesh for the density of states): 30 s on 16 vCPUs (AMD EPYC).", "Together these used 26 vCPU-minutes."]}}